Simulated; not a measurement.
{"formula": "AlN", "crystal": "AlN", "space_group": "P6_3mc", "property": "how much a point defect lowers the lattice thermal conductivity", "of": {"defect": "Zr on Al's site", "site": "2b (0.3333, 0.6667, 0.0017)", "charge": 0, "unpaired_electrons": 1, "guest's_distance_from_that_site_in_r²SCAN_Å": 0.23, "masses_amu": {"Zr": 91.2, "Al": 27.0}, "1e20_per_cm3_as_percent_of_the_atoms": 0.1}, "series": ["Defects on Al's site in AlN, at a charge of 0, as scatterers of heat", "Zr on Al's site in AlN, at each charge, as a scatterer of heat", "Zr on Al's site in different crystals, at a charge of 0, as a scatterer of heat"], "method": {"programs": "VASP 6.6.1 for the forces, phono3py 4.13 for three-phonon scattering and the Boltzmann equation, FourPhonon 1.3 for four-phonon scattering, and our own scripts for the sum over the three lowest branches, isotope scattering (by Tamura's formula), relaxations, force constants and T-matrix", "steps": ["The defect's spin and starting structure were taken from a separate search of ours in VASP, among several structures. By that search's energies in r²SCAN, set against HSE06's band edges, this is its stable charge for Fermi levels from 4.71 to 5.27 eV above the valence-band top, in a gap of 5.6 eV.", "It was relaxed in r²SCAN in supercells of 72 and 192 sites, and from r²SCAN's structure in HSE06 and in PBEsol in 72, each at that method's own lattice constants, with its spin held. Since one k-point can distort a defect in the small supercell, r²SCAN relaxed it there with 3 symmetric ones, and the force that one alone then leaves was taken out of the other two methods' relaxations. Its distances and stretching constants are given for the large supercell in r²SCAN, and for the small one in the other two. ", "In each of those, force constants were calculated for the guest and its first neighbours, and for any far-moved or spin-bearing atoms and their neighbours, by moves of ±0.02 Å, with symmetry used for equivalent atoms. In r²SCAN's small supercell that was done for the nearest 18 atoms, out to about the second neighbours, and every method takes the outer ones' part from there. HSE06 and PBEsol take the change from the small supercell to the large one from r²SCAN. Further out, to about 9 Å, the change in the force constants comes from the defect's strain and the pure crystal's third-order constants.", "Each phonon's rate of scattering is the T-matrix's, which holds to all orders for one defect in an endless crystal (after Mingo and others, 2010). It's averaged over the defect's orientations, multiplied by the concentration, and added to the phonon's other rates. A rate that is given for a frequency is a weighted mean over the phonons within about 12% of it, each scaled to it as the fourth power (or within about 20% and as the square, for the pure crystal's). So near a sharp resonance it can be far from the rate at that very frequency. Mass and bonds interfere, so their separate parts don't add up to the whole. A resonance here is a frequency at which one scattering channel's phase shift rises through an odd multiple of π/2, where that channel scatters as strongly as it can. It may be sharp or very broad, and is counted only if the shift goes on by at least 0.1π before it falls back. The shifts are found with the crystal's spectrum smoothed over about 0.2% of its highest frequency, so a resonance that needs a sharper feature of that spectrum, such as a flat band's edge, isn't counted. In 200 tests on coarser grids of frequencies and wavevectors, 96% gave the same result within 3%. In the others the lowest resonance moved by up to 60%, or was found on only one grid.", "The pure crystal was relaxed in each method, at 0 K and with no thermal expansion. HSE06's was relaxed in r²SCAN with the hybrid's change in the forces and stress added, as found in a supercell of 72 atoms.", "Its harmonic force constants come from moving each atom by ±0.02 Å, in r²SCAN in a supercell of 192 atoms. HSE06's and PBEsol's are those, plus the method's own difference from r²SCAN in 72 atoms. Each supercell has one k-point, away from Γ, and a cutoff of 420 eV. The dipoles' long-range part has VASP's Born charges in PBEsol, and the electronic permittivity in r²SCAN from our DFT code. It's multiplied by 1.01 in HSE06 and 0.92 in PBEsol, as fitted to their distant force constants.", "Its third- and fourth-order constants were fitted to the forces in small, randomly shaken supercells, in r²SCAN and in PBEsol. HSE06 has no fit of its own. It takes r²SCAN's, with the third order multiplied by 0.99, the ratio of the two methods' cubic forces in one shaken supercell.", "The conductivity is the lattice's alone, with three-phonon, four-phonon and natural isotope scattering, and is a mean over directions unless one is named. Relaxation times were summed over a mesh of 10,625 wavevectors, except in the three lowest branches, which our own script summed over 6,000 distinct ones that crowd towards Γ. There the three- and four-phonon rates are interpolated, with the three-phonon ones near Γ calculated on meshes two and four times as fine. For longer waves than were calculated, both are taken to fall as the square of the frequency. What the full solution of the Boltzmann equation adds to the relaxation times' result was taken from a mesh of 2,025 wavevectors, and the tunnelling between branches was added."], "known_error": "This method missed our pass mark against measurements at 300 K. For 11 impurities that give few free carriers, r²SCAN's added thermal resistivity is typically off by a factor of 1.6, either way, where the mark was 1.5. The worst three are off by 2.5 to 3, and the conductivity itself typically by 22%. Of 21 pairs of their samples that differ clearly, 15 are in the right order. A twelfth impurity gave no result. The change in the force constants is cut off beyond the nearest atoms, in every method alike. Against r²SCAN's own forces for a frozen sound wave, on ten dopants, that put the bonds' part of the scattering off by about 10% in the middle of the acoustic band, and by a typical factor of 1.5 (2.7 at worst) at the lowest frequencies tested, either way. Against published calculations of 12 defects, r²SCAN's added resistivity is within 40% for nine. For three shallow dopants it's about two to four times smaller than theirs, which we haven't explained."}, "results": {"r²SCAN": {"mean_conductivity_at_300_K_W_per_m_K": {"pure": 339, "1e17 per cm³": 336, "1e18 per cm³": 315, "1e19 per cm³": 229, "1e20 per cm³": 91.9, "1e21 per cm³": 23.1}, "defects_per_cm3_that_lower_it_by": {"a tenth": 1.6e+18, "half": 2.6e+19}, "with_1e20_defects_per_cm3": {"fall_at_300_K_percent": 73, "added_thermal_resistivity_at_300_K_m_K_per_kW": 7.9, "conductivity_at_300_K_with_part_of_the_scattering_W_per_m_K": {"the change of mass alone": 157, "the change of the bonds alone": 109}, "other_conductivities_W_per_m_K": {"across c, at 300 K": {"pure": 347, "with_defects": 89.5}, "along c, at 300 K": {"pure": 324, "with_defects": 96.7}, "at 200 K": {"pure": 724, "with_defects": 109}, "at 400 K": {"pure": 219, "with_defects": 79.0}, "at 600 K": {"pure": 129, "with_defects": 61.3}, "with boundaries that limit free paths to 20 nm, at 300 K": {"pure": 36.8, "with_defects": 26.8}, "with boundaries that limit free paths to 100 nm, at 300 K": {"pure": 103, "with_defects": 50.7}, "with boundaries that limit free paths to 1000 nm, at 300 K": {"pure": 227, "with_defects": 69.9}}, "below_which_half_of_the_heat_is_carried_by_relaxation_times_at_300_K": {"frequency_THz": {"pure": 5.4}, "free_path_nm": {"pure": 280}}, "mean_scattering_rates_of_phonons_at_300_K_per_ns": {"2 THz": {"by_the_defects": 93, "by_their_mass_alone": 0.81, "by_their_bonds_alone": 33, "in_the_pure_crystal": 3.2}, "3 THz": {"by_the_defects": 52, "by_their_mass_alone": 6.0, "by_their_bonds_alone": 120, "in_the_pure_crystal": 7.0}, "4 THz": {"by_the_defects": 300, "by_their_mass_alone": 38, "by_their_bonds_alone": 54, "in_the_pure_crystal": 13}, "6 THz": {"by_the_defects": 150, "by_their_mass_alone": 200, "by_their_bonds_alone": 190, "in_the_pure_crystal": 32}, "8 THz": {"by_the_defects": 120, "by_their_mass_alone": 60, "by_their_bonds_alone": 110, "in_the_pure_crystal": 63}, "12 THz": {"by_the_defects": 130, "by_their_mass_alone": 63, "by_their_bonds_alone": 98, "in_the_pure_crystal": 150}}}, "lowest_resonance": {"frequency_THz": 1.8}, "the_guest's_neighbours": [{"to": "2 N", "distance_Å": 2.06, "stretching_constant_eV_per_Å2": 8.2}, {"to": "1 N", "distance_Å": 2.13, "stretching_constant_eV_per_Å2": 11.2}, {"to": "1 N", "distance_Å": 2.22, "stretching_constant_eV_per_Å2": 7.5}], "Al's_neighbours_in_the_pure_crystal": [{"to": "3 N", "distance_Å": 1.89, "stretching_constant_eV_per_Å2": 9.0}, {"to": "1 N", "distance_Å": 1.9, "stretching_constant_eV_per_Å2": 8.2}], "principal_stiffnesses_against_moving_that_atom_alone_eV_per_Å2": {"Zr": [14.2, 15.8, 24.0], "Al in the pure crystal": [20.8, 23.0, 23.0]}}, "HSE06": {"no_result": "Set in the endless crystal, the defect's force constants in HSE06 leave one distortion unstable, though the supercell showed no clear instability. So it lies too near an instability for harmonic scattering rates."}, "PBEsol": {"no_result": "Set in the endless crystal, the defect's force constants in PBEsol leave one distortion unstable, though the supercell showed no clear instability. So it lies too near an instability for harmonic scattering rates."}}, "agreement": "Fewer than two methods gave a result, so there's nothing to compare.", "structure": {"host": {"cell_in_Å": {"r²SCAN": {"a": 3.105, "c": 4.976}, "HSE06": {"a": 3.104, "c": 4.975}, "PBEsol": {"a": 3.113, "c": 4.982}}, "sites_in_r²SCAN": [["Al", "2b", 0.3333, 0.6667, 0.0017], ["N", "2b", 0.3333, 0.6667, 0.3833]], "starting_structure": "a measured one from the Crystallography Open Database"}, "the_guest's_place_in_r²SCAN_as_fractions_of_the_cell": [0.361, 0.681, 0.957], "nearby_atoms_in_r²SCAN_in_Å_from_the_guest_with_x_along_a_and_y_in_the_plane_of_a_and_b": [["Zr", 0.0, 0.0, 0.0], ["N", 1.7, -1.09, -0.44], ["N", -0.09, 2.01, -0.44], ["N", -1.81, -1.04, -0.44], ["N", -0.05, -0.03, 2.22], ["N", -0.07, -0.04, -2.76], ["Al", 1.55, -0.97, -2.31], ["Al", -0.06, 1.83, -2.31], ["Al", -1.68, -0.97, -2.3], ["Al", 3.1, -0.05, 0.23], ["Al", 1.5, 2.71, 0.23], ["Al", -1.66, 2.72, 0.24], ["Al", 1.53, -2.8, 0.24], ["Al", -3.22, -0.05, 0.23], ["Al", -1.65, -2.76, 0.23], ["Al", 1.5, -0.93, 2.73], ["Al", -0.06, 1.76, 2.73], ["Al", -1.61, -0.93, 2.71]]}, "notes": {"on all the methods": ["These values are for this defect alone, spread at random, with no clusters or precipitates. The higher concentrations may be far more than the crystal can dissolve.", "Scattering by the defect's spin, or by its hopping between equivalent distortions, is left out.", "Spin–orbit coupling is left out.", "In r²SCAN, the added resistivity at 1e20 per cm³ changes by 2% without the finest mesh of wavevectors, by relaxation times, and by 19% if the second neighbours' own force constants come from the strain alone. So the change in the bonds reaches far, and some of it probably lies beyond the atoms that were moved.", "The pure crystal's own force constants and scattering rates were calculated once beforehand, in 203 core-hours, which the runs below leave out."], "on r²SCAN": ["Left free, it lost some of the symmetry of r²SCAN's structure in the small supercell, but gained under 1 meV by that. The single k-point lacks that symmetry too and is the likely cause, so it was relaxed again with the symmetry held, and that is the structure used."]}, "run_times": ["r²SCAN relaxation in VASP, 7 runs (72 to 192 atoms): 1,290 to 2,513 s each on 32 vCPUs (AMD EPYC, Intel Xeon).", "r²SCAN relaxation in VASP (72 atoms): 141 s on 16 vCPUs (AMD EPYC).", "r²SCAN force constants in VASP, 3 runs (72 atoms): 782 to 3,381 s each on 16 vCPUs (AMD EPYC).", "the change in the force constants, and the supercell's stability, 4 runs: 1 to 3 s each on 4 vCPUs (AMD EPYC, Intel Xeon).", "r²SCAN force constants in VASP, 4 runs (192 atoms): 1,754 to 3,685 s each on 32 vCPUs (AMD EPYC, Intel Xeon).", "the T-matrix, and the Boltzmann equation in phono3py: 232 s on 16 vCPUs (Intel Xeon).", "the scattering's phase shifts, for any resonances: 73 s on 16 vCPUs (AMD EPYC).", "HSE06 relaxation in VASP (72 atoms): 1,128 s on 16 vCPUs (AMD EPYC).", "HSE06 single point, with the orbitals' phases, in VASP (72 atoms): 315 s on 16 vCPUs (AMD EPYC).", "HSE06 force constants in VASP, 2 runs (72 atoms): 3,712 to 4,673 s each on 16 vCPUs (AMD EPYC, Intel Xeon).", "the T-matrix, and the Boltzmann equation in phono3py, with no result, 2 runs: 26 to 27 s each on 16 vCPUs (AMD EPYC).", "PBEsol relaxation in VASP, 3 runs (72 atoms): 281 to 762 s each on 16 vCPUs (AMD EPYC).", "PBEsol force constants in VASP (72 atoms): 1,144 s on 16 vCPUs (AMD EPYC)."]}